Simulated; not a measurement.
{"formula": "Rb2NaP", "space_group": "P6_3/mmc", "property": "effective masses", "method": {"name": "r²SCAN+rVV10 without spin–orbit coupling or phonons, as the bare bands' conductivity masses, averaged over each edge's carriers at 300 K", "program": "The DFT code and BoltzTraP2 26.3.1", "known_error": "We have no test on bands as narrow as its holes', whose masses depend strongly on the functional, and whose real carriers often hop as small polarons, while in our tests the electrons' masses of 12 semiconductors were 8% off HSE06's."}, "notes": ["A carrier's mass is the harmonic mean over directions.", "The distance to the next band is the least at one k-point, among the states within 0.1 eV of the edge.", "Spin–orbit coupling splits a degenerate valence top, and can make the holes' density-of-states mass lighter."], "caution": "The crystal's structure or ground state is in some doubt; see the notes after the results.", "structure": {"cell": {"a": 5.275, "c": 10.976}, "sites": [["Rb", "4f", "1/3", "2/3", 0.5868], ["Na", "2b", 0, 0, 0.25], ["P", "2c", "1/3", "2/3", 0.25]], "relaxed_in": "r²SCAN+rVV10", "starting_structure": "a calculated one, made by putting other elements into a structure from the Materials Project or the Crystallography Open Database and relaxing it with the learned potential PET-OMat"}, "values": {"electron_mass_mₑ": 0.19, "electron_masses_by_direction_mₑ": {"in the ab plane": 0.17, "along c": 0.21}, "electron_density_of_states_mass_mₑ": 0.18, "effective_density_of_conduction_states_at_300_K_per_cm3": 1.9e+18, "conduction_bottom_at": "Γ", "distance_to_the_next_conduction_band_eV": 1.92, "hole_mass_mₑ": 3.3, "hole_masses_by_direction_mₑ": {"in the ab plane": 3.6, "along c": 2.9}, "hole_density_of_states_mass_mₑ": 7.2, "effective_density_of_valence_states_at_300_K_per_cm3": 4.8e+20, "valence_top_at": "Γ", "distance_to_the_next_valence_band_eV": 0.0}, "ground_state": {"method": "r²SCAN+rVV10", "program": "dft", "energy_above_hull_meV_per_atom": 0, "magnetic_order": "none"}, "notes_on_the_results": {"notes": ["Two bands meet at the valence top, to within 5 meV.", "The remaining notes are on the crystal's structure and ground state.", "At its size, the gap in r²SCAN+rVV10 is typically 20 to 40% too narrow, by our tests, and can be under half the real one."]}, "run_times": {"this_property": ["r²SCAN+rVV10 single point with band energies, 2 runs (8 atoms, 108 k-points): 8 s (bands at 30 k-points) and 8 s (bands at 23 k-points) on 4 vCPUs (AMD EPYC).", "r²SCAN+rVV10 single point with band energies, 4 runs (8 atoms, 108 k-points): from 5 s (bands at 144 k-points) to 8 s (bands at 320 k-points) on 16 vCPUs (AMD EPYC), summing to 24 s.", "BoltzTraP2, band interpolation and Boltzmann transport (8 atoms, 6 bands, 355 irreducible k-points): 14 s on 4 vCPUs (Intel Xeon).", "Together these used 8.4 vCPU-minutes."]}}